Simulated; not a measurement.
{"material": "Ti on InAlP₂(001)", "family": "semiconductors under one contact", "design": {"semiconductor": "InAlP2", "face": "(001)", "contact": "Ti"}, "name": "Ti on InAlP₂(001)", "semiconductor": "InAlP2", "semiconductor_face": "(001)", "contact": "Ti", "contact_structure": "hcp", "contact_space_group": "P6_3/mmc", "spin": "none, so any magnetic order is left out", "terminating_element": null, "segregated_element": null, "method": "Periodic cells of alternating semiconductor and contact, each with two interfaces and its own orientation of the contact, which takes the strain. The learned potential PET-MAD chose each cell's endings and arrangement. Our DFT code then relaxed all but the semiconductor's middle in r²SCAN (PAW, 480 eV). A barrier joins r²SCAN's Fermi level to the bulk's HSE06 band edges through the electrostatic potential in that middle, with spin–orbit coupling in the valence edge. It and the interface energy are means of the cell's two interfaces. The interface energy is against the bulk semiconductor and the strained contact, whose strain energy is the learned potential's, at the chemical potentials given, which are in the middle of any range that is left free, and against the pure element for any added atoms. That with no reservoir has each cell at the potentials that favour it least, of those that the two crystals allow with the difference between the two mixed elements held as given. A relaxation has settled once its forces are under 0.12 eV/Å and the next step promises under 0.03 eV, or once they are under 0.35 eV/Å and two steps have gained under 0.03 eV.", "check_against_measurements": {"summary": "The calculated electron barriers were compared with 84 published values, for cleanly laid metals and a few silicides on 16 semiconductors, and their difference between two semiconductors under one contact was 0.42 eV off (root mean square), or 0.38 eV without two partly finished cases. Diamond, SiC, GaN and ZnO were then set aside, as their barriers had been 0.6 to 1.2 eV off in separate checks of changing the contact, and on the other eleven it was 0.30 eV off, against 0.58 eV for predicting none, with barriers that were 0.16 eV too low on average, and nearly 0.4 eV on ZnS, ZnTe and CdTe. The difference between two contacts on one III–V crystal was worse than predicting none, and so was that between two nitrides or other such compounds on Si or Ge. On Ge, counting a later comparison, six of the seven contacts that were calculated under 0.35 eV measure 0.49 to 0.60. The ordered alloys, InAs, GaSb, AlSb, AlP, BP, BAs, BeTe, CdSe, the polar faces of CdS, compound contacts on any of these but Si and Ge, hole barriers, interface energies and the effect of changing the face are unchecked.", "properties": {"electron barrier": {"bar": "missed, with an error in a change of 0.42 eV, against a bar of 0.40 and 1.50 for predicting no change, once two partly finished cases are counted", "least_change_taken_as_resolved": "0.45 eV"}}, "failed": {"a barrier's change between two contacts on one III–V crystal": "an error in a change of 0.22 eV, against a bar of 0.40 and 0.17 for predicting no change", "a barrier's change between two nitrides or other such compounds on Si or Ge": "an error in a change of 0.36 eV, against a bar of 0.40 and 0.26 for predicting no change"}}, "notes": ["every interface is clean and at 0 K; the search lets the outer 3 to 4 Å of each crystal mix, which for a reactive metal can take up most or all of the contact, as that may be only 11 Å thick", "the search is short and can miss the lowest arrangement, and the barriers have no image lowering or band bending", "the k-mesh is shifted to leave out the zone's centre, so states at a band's very edge aren't sampled; a negative barrier means that the Fermi level lies in the band, and its size is rough", "VASP supplied the band edges' small steps from the k-mesh to the true extrema, and the spin–orbit shift", "the two mixed elements' chemical potentials differ as the energies of formation of InP and AlP do, or as nearly as the contact allows", "InAlP₂ is an ordered crystal, which stands for the alloy with equal parts"], "caution": "Some of these results are doubtful; see the notes after them.", "electron_barrier_eV": 0.92, "hole_barrier_eV": 1.31, "hse06_band_gap_eV": 2.23, "interface_energy_J_per_m2": -1.53, "interface_energy_with_no_reservoir_J_per_m2": -1.25, "values_are": "means over the cells", "cells_without_a_result": 0, "barrier_standard_error_eV": 0.08, "barrier_standard_error_is": "from the difference between a cell's two interfaces", "chemical_potentials_against_the_elements_eV": {"In": -0.36, "Al": -1.1, "P": -0.36, "Ti": 0.0}, "cells": [{"contact_face": "(10-11)", "contact_strains_percent": [4.7, -1.0], "area_angstrom2": 48.3, "formula": "Al12In12P29Ti39", "electron_barrier_eV": 0.9, "hole_barrier_eV": 1.33, "interface_energy_J_per_m2": -1.71, "rough_electron_barriers_at_the_semiconductors_upper_and_lower_faces_from_the_field_in_its_middle_eV": [0.79, 1.01], "k_mesh": [6, 4, 1], "largest_force_eV_per_angstrom": 0.107, "relaxation_settled": true, "thickest_mixed_layer_angstrom": 4.6, "contact_atoms": 39, "contact_atoms_over_3.6_angstrom_from_the_semiconductors": 12, "structure_from_the_learned_potential": {"lattice_angstrom": [[4.012, 4.012, 0.0], [-8.024, 4.012, 0.0], [3.655, -2.317, 37.793]], "species": ["P", "Ti", "Ti", "Ti", "Ti", "Ti", "P", "Ti", "P", "P", "P", "In", "Ti", "Ti", "Ti", "In", "In", "P", "P", "P", "Al", "Al", "Al", "P", "P", "P", "In", "In", "In", "P", "P", "P", "Al", "Al", "Al", "P", "P", "P", "In", "In", "In", "P", "P", "P", "Al", "Al", "Al", "P", "P", "P", "In", "In", "In", "P", "P", "P", "Al", "Al", "Ti", "Al", "P", "Ti", "Ti", "Ti", "Ti", "P", "P", "Ti", "Ti", "Ti", "Ti", "Ti", "Ti", "Ti", "Ti", "Ti", "Ti", "Ti", "Ti", "Ti", "Ti", "Ti", "Ti", "Ti", "Ti", "Ti", "Ti", "Ti", "Ti", "Ti", "Ti", "Ti"], "cartesian_positions_angstrom": [[-6.462, 4.195, -14.81], [-2.622, 5.59, -14.021], [-0.51, 1.286, -14.011], [0.125, 4.258, -13.767], [-5.524, 6.275, -13.703], [-4.422, 3.321, -13.848], [-2.118, 3.034, -14.353], [-2.654, 7.893, -12.231], [0.461, 2.379, -11.994], [-1.056, 5.692, -12.012], [-4.242, 4.953, -11.998], [2.51, 4.362, -11.564], [-2.086, 3.39, -12.004], [0.017, 4.199, -10.247], [-5.85, 5.833, -10.242], [-2.17, 6.879, -9.635], [-2.033, 2.403, -9.437], [0.307, 2.083, -8.402], [-0.15, 5.922, -8.22], [-4.195, 6.007, -8.329], [0.046, 3.928, -6.923], [-0.017, 0.028, -7.073], [-4.037, 4.047, -6.998], [-6.048, 4.01, -5.707], [2.054, 4.036, -5.677], [-2.019, 3.99, -5.714], [-2.006, 6.018, -4.14], [-6.018, 6.018, -4.14], [-2.006, 2.006, -4.14], [0.0, 6.018, -2.588], [-4.012, 6.018, -2.588], [0.0, 2.006, -2.588], [-4.012, 4.012, -1.294], [0.0, 0.0, -1.294], [0.0, 4.012, -1.294], [-6.018, 4.012, 0.0], [2.006, 4.012, 0.0], [-2.006, 4.012, 0.0], [-2.006, 6.018, 1.552], [-6.018, 6.018, 1.552], [-2.006, 2.006, 1.552], [0.0, 6.018, 3.104], [-4.012, 6.018, 3.104], [0.0, 2.006, 3.104], [-4.012, 4.012, 4.398], [0.0, 0.0, 4.398], [0.0, 4.012, 4.398], [-6.001, 3.953, 5.698], [1.982, 4.05, 5.709], [-2.0, 4.003, 5.704], [-5.955, 6.01, 7.171], [-2.12, 2.048, 7.284], [-1.909, 5.952, 7.304], [0.004, 1.872, 8.695], [-3.964, 6.073, 8.745], [-4.059, 2.22, 9.07], [-7.547, 4.0, 10.055], [-4.56, 4.377, 10.249], [-1.984, 1.6, 10.44], [0.839, 3.008, 10.637], [-1.654, 3.808, 10.957], [-0.952, 5.944, 11.512], [2.992, 3.452, 12.361], [-6.257, 4.808, 12.405], [-3.271, 3.851, 12.8], [1.059, 5.16, 12.796], [-2.718, 6.518, 13.174], [-0.664, 2.428, 12.908], [-1.109, 4.824, 14.405], [1.445, 3.334, 14.618], [-4.36, 5.738, 14.727], [-5.271, 3.332, 15.098], [-2.486, 2.217, 15.038], [0.283, 0.542, 14.802], [-0.329, 2.761, 16.737], [-3.056, 4.184, 16.839], [-5.823, 5.322, 16.986], [2.258, 4.285, 17.129], [-0.419, 5.624, 17.126], [-3.228, 6.958, 17.122], [-2.347, 2.3, 19.122], [-5.146, 3.534, 19.238], [0.341, 0.942, 19.268], [0.224, 3.794, 19.177], [-2.561, 5.123, 19.335], [3.006, 2.546, 19.199], [-4.641, 1.402, 21.338], [-7.157, 3.041, 21.512], [-1.917, 0.224, 21.213], [-0.668, 2.668, 21.585], [-3.282, 4.085, 21.652], [2.296, 1.515, 21.367]]}, "structure_relaxed_in_r2scan": {"lattice_angstrom": [[4.012, 4.012, 0.0], [-8.024, 4.012, 0.0], [3.628, -2.311, 37.793]], "species": ["P", "Ti", "Ti", "Ti", "Ti", "Ti", "P", "Ti", "P", "P", "P", "In", "Ti", "Ti", "Ti", "In", "In", "P", "P", "P", "Al", "Al", "Al", "P", "P", "P", "In", "In", "In", "P", "P", "P", "Al", "Al", "Al", "P", "P", "P", "In", "In", "In", "P", "P", "P", "Al", "Al", "Al", "P", "P", "P", "In", "In", "In", "P", "P", "P", "Al", "Al", "Ti", "Al", "P", "Ti", "Ti", "Ti", "Ti", "P", "P", "Ti", "Ti", "Ti", "Ti", "Ti", "Ti", "Ti", "Ti", "Ti", "Ti", "Ti", "Ti", "Ti", "Ti", "Ti", "Ti", "Ti", "Ti", "Ti", "Ti", "Ti", "Ti", "Ti", "Ti", "Ti"], "cartesian_positions_angstrom": [[-6.455, 4.214, -14.794], [-2.636, 5.638, -14.046], [-0.539, 1.265, -14.058], [0.148, 4.314, -13.792], [-5.486, 6.285, -13.701], [-4.432, 3.334, -13.857], [-2.117, 3.072, -14.378], [-2.652, 7.89, -12.214], [0.457, 2.35, -12.045], [-1.04, 5.701, -12.024], [-4.206, 4.981, -11.99], [2.524, 4.375, -11.583], [-2.095, 3.331, -12.014], [0.013, 4.159, -10.334], [-5.854, 5.902, -10.242], [-2.164, 6.849, -9.636], [-2.028, 2.382, -9.424], [0.313, 2.061, -8.384], [-0.157, 5.93, -8.206], [-4.184, 6.01, -8.314], [0.035, 3.932, -6.924], [-0.025, 0.016, -7.053], [-4.028, 4.038, -6.985], [-6.047, 4.01, -5.704], [2.039, 4.037, -5.675], [-2.015, 3.99, -5.694], [-2.006, 6.018, -4.14], [-6.018, 6.018, -4.14], [-2.006, 2.006, -4.14], [0.0, 6.018, -2.588], [-4.012, 6.018, -2.588], [0.0, 2.006, -2.588], [-4.012, 4.012, -1.294], [0.0, 0.0, -1.294], [0.0, 4.012, -1.294], [-6.018, 4.012, 0.0], [2.006, 4.012, 0.0], [-2.006, 4.012, 0.0], [-2.006, 6.018, 1.552], [-6.018, 6.018, 1.552], [-2.006, 2.006, 1.552], [0.0, 6.018, 3.104], [-4.012, 6.018, 3.104], [0.0, 2.006, 3.104], [-4.012, 4.012, 4.398], [0.0, 0.0, 4.398], [0.0, 4.012, 4.398], [-6.0, 3.974, 5.69], [1.984, 4.066, 5.704], [-2.003, 4.003, 5.698], [-5.945, 6.025, 7.167], [-2.121, 2.057, 7.302], [-1.944, 5.972, 7.281], [0.028, 1.903, 8.693], [-3.966, 6.135, 8.77], [-4.12, 2.275, 9.033], [-7.577, 4.074, 10.117], [-4.453, 4.402, 10.261], [-2.09, 1.586, 10.439], [0.819, 2.938, 10.676], [-1.613, 3.765, 10.981], [-0.99, 5.955, 11.449], [2.937, 3.455, 12.374], [-6.17, 4.793, 12.475], [-3.248, 3.867, 12.806], [0.974, 5.157, 12.796], [-2.734, 6.502, 13.147], [-0.694, 2.288, 12.9], [-1.132, 4.832, 14.391], [1.403, 3.311, 14.588], [-4.358, 5.73, 14.734], [-5.258, 3.313, 15.1], [-2.472, 2.184, 15.042], [0.269, 0.517, 14.82], [-0.347, 2.721, 16.708], [-3.05, 4.163, 16.864], [-5.845, 5.304, 16.93], [2.287, 4.26, 17.134], [-0.393, 5.627, 17.11], [-3.208, 6.946, 17.162], [-2.351, 2.287, 19.075], [-5.075, 3.557, 19.172], [0.349, 0.967, 19.222], [0.247, 3.792, 19.166], [-2.516, 5.115, 19.334], [3.011, 2.538, 19.187], [-4.63, 1.362, 21.353], [-7.102, 3.05, 21.472], [-1.906, 0.248, 21.244], [-0.672, 2.681, 21.573], [-3.298, 4.095, 21.658], [2.309, 1.544, 21.372]]}}, {"contact_face": "(0001)", "contact_strains_percent": [2.3, -1.6], "area_angstrom2": 112.7, "formula": "Al28In28P65Ti89", "electron_barrier_eV": 0.84, "hole_barrier_eV": 1.39, "interface_energy_J_per_m2": -1.41, "rough_electron_barriers_at_the_semiconductors_upper_and_lower_faces_from_the_field_in_its_middle_eV": [0.64, 1.05], "k_mesh": [4, 2, 1], "largest_force_eV_per_angstrom": 0.099, "relaxation_settled": true, "thickest_mixed_layer_angstrom": 3.0, "contact_atoms": 89, "contact_atoms_over_3.6_angstrom_from_the_semiconductors": 32, "structure_from_the_learned_potential": {"lattice_angstrom": [[4.012, 8.024, 0.0], [-12.035, 4.012, 0.0], [2.154, -0.128, 37.142]], "species": ["Ti", "Ti", "Ti", "Ti", "Ti", "Ti", "Ti", "Ti", "Ti", "Ti", "Ti", "Ti", "Ti", "Ti", "Ti", "P", "P", "P", "P", "P", "P", "Ti", "P", "Ti", "Ti", "Ti", "Ti", "Ti", "Ti", "Ti", "Ti", "Ti", "Ti", "P", "Ti", "Ti", "P", "Ti", "In", "In", "In", "In", "In", "In", "In", "P", "P", "P", "P", "P", "P", "P", "Al", "Al", "Al", "Al", "Al", "Al", "Al", "P", "P", "P", "P", "P", "P", "P", "In", "In", "In", "In", "In", "In", "In", "P", "P", "P", "P", "P", "P", "P", "Al", "Al", "Al", "Al", "Al", "Al", "Al", "P", "P", "P", "P", "P", "P", "P", "In", "In", "In", "In", "In", "In", "In", "P", "P", "P", "P", "P", "P", "P", "Al", "Al", "Al", "Al", "Al", "Al", "Al", "P", "P", "P", "P", "P", "P", "P", "In", "In", "In", "In", "In", "In", "In", "P", "P", "P", "P", "P", "P", "P", "Al", "Al", "Al", "Al", "Al", "Al", "Ti", "Al", "Ti", "Ti", "Ti", "P", "P", "Ti", "Ti", "Ti", "Ti", "Ti", "Ti", "Ti", "Ti", "Ti", "Ti", "Ti", "P", "P", "P", "P", "P", "Ti", "Ti", "Ti", "Ti", "Ti", "Ti", "Ti", "Ti", "Ti", "Ti", "Ti", "Ti", "Ti", "Ti", "Ti", "Ti", "Ti", "Ti", "Ti", "Ti", "Ti", "Ti", "Ti", "Ti", "Ti", "Ti", "Ti", "Ti", "Ti", "Ti", "Ti", "Ti", "Ti", "Ti", "Ti", "Ti", "Ti", "Ti", "Ti", "Ti", "Ti", "Ti", "Ti", "Ti", "Ti"], "cartesian_positions_angstrom": [[-5.362, 6.718, -15.255], [2.373, 5.083, -15.309], [-6.281, 4.142, -15.298], [-3.7, 9.277, -14.888], [-10.772, 6.526, -15.198], [3.675, 7.459, -14.651], [-0.362, 4.87, -15.04], [-8.02, 7.062, -15.159], [0.985, 7.612, -14.996], [-3.308, 4.747, -15.062], [-6.471, 9.522, -14.938], [-1.794, 7.356, -14.983], [-1.528, 2.132, -14.894], [-9.228, 4.162, -14.338], [-4.512, 1.997, -14.353], [-3.722, 6.896, -13.575], [-7.121, 5.581, -13.452], [0.497, 1.231, -13.224], [-8.256, 9.059, -13.212], [-4.879, 10.06, -12.905], [-2.822, 3.293, -13.0], [-6.713, 3.134, -12.922], [-0.324, 7.93, -12.806], [1.361, 5.815, -12.807], [-1.717, 5.694, -12.766], [-6.096, 7.84, -12.591], [-2.018, 0.812, -12.516], [-9.411, 6.784, -12.677], [-4.726, 4.91, -12.599], [-6.999, 11.006, -12.174], [-0.394, 3.352, -12.37], [-2.683, 8.48, -12.113], [-4.348, 2.146, -11.33], [1.336, 4.112, -10.941], [-7.44, 5.529, -11.009], [-3.947, 10.716, -10.655], [-5.81, 3.872, -10.661], [-8.368, 8.288, -10.61], [-5.142, 6.997, -10.14], [1.887, 6.805, -10.084], [-1.939, 5.913, -9.946], [-1.77, 1.864, -9.885], [-10.102, 5.374, -10.039], [-6.322, 10.061, -9.559], [-2.043, 8.923, -9.417], [-7.914, 6.1, -8.577], [-3.941, 2.0, -8.386], [0.061, 6.098, -8.328], [-8.384, 9.952, -8.231], [-3.875, 6.067, -8.177], [-4.08, 10.067, -8.179], [0.132, 1.938, -8.254], [-4.044, 3.999, -7.036], [0.063, 4.047, -7.067], [-7.997, 4.16, -7.053], [0.044, 8.039, -6.995], [-8.088, 7.934, -7.028], [3.996, 7.998, -6.946], [-4.002, 8.02, -6.867], [-9.998, 4.009, -5.721], [1.996, 3.984, -5.68], [-6.024, 4.022, -5.713], [-6.075, 8.017, -5.701], [2.012, 8.023, -5.66], [-1.988, 4.006, -5.761], [-1.958, 8.05, -5.663], [-6.018, 10.03, -4.14], [-10.03, 6.018, -4.14], [-2.006, 10.03, -4.14], [-6.018, 6.018, -4.14], [2.006, 6.018, -4.14], [-2.006, 2.006, -4.14], [-2.006, 6.018, -4.14], [-4.012, 10.03, -2.588], [-8.024, 6.018, -2.588], [-4.012, 2.006, -2.588], [-4.012, 6.018, -2.588], [-8.024, 10.03, -2.588], [0.0, 2.006, -2.588], [0.0, 6.018, -2.588], [-8.024, 4.012, -1.294], [-8.024, 8.024, -1.294], [-4.012, 4.012, -1.294], [-4.012, 8.024, -1.294], [0.0, 0.0, -1.294], [0.0, 4.012, -1.294], [0.0, 8.024, -1.294], [-10.03, 4.012, 0.0], [2.006, 4.012, 0.0], [-6.018, 4.012, 0.0], [-6.018, 8.024, 0.0], [2.006, 8.024, 0.0], [-2.006, 4.012, 0.0], [-2.006, 8.024, 0.0], [-6.018, 10.03, 1.552], [-10.03, 6.018, 1.552], [-2.006, 10.03, 1.552], [-6.018, 6.018, 1.552], [2.006, 6.018, 1.552], [-2.006, 2.006, 1.552], [-2.006, 6.018, 1.552], [-4.012, 10.03, 3.104], [-8.024, 6.018, 3.104], [-4.012, 2.006, 3.104], [-4.012, 6.018, 3.104], [-8.024, 10.03, 3.104], [0.0, 2.006, 3.104], [0.0, 6.018, 3.104], [-8.024, 4.012, 4.398], [-8.024, 8.024, 4.398], [-4.012, 4.012, 4.398], [-4.012, 8.024, 4.398], [0.0, 0.0, 4.398], [0.0, 4.012, 4.398], [0.0, 8.024, 4.398], [-10.034, 4.081, 5.715], [1.98, 3.969, 5.705], [-6.004, 4.02, 5.698], [-5.997, 7.967, 5.71], [1.994, 7.986, 5.706], [-2.01, 4.013, 5.684], [-1.995, 8.04, 5.704], [-2.084, 10.053, 7.238], [-2.105, 1.992, 7.19], [-5.949, 10.045, 7.152], [-2.042, 6.024, 7.218], [1.96, 5.965, 7.241], [-10.128, 6.048, 7.37], [-6.01, 5.972, 7.322], [-7.96, 9.837, 8.643], [-0.048, 6.017, 8.851], [-3.939, 6.01, 8.854], [-8.058, 5.887, 8.839], [-4.029, 2.046, 8.936], [-4.053, 10.028, 8.93], [-0.259, 2.142, 8.925], [-0.636, 7.972, 10.182], [-7.736, 7.934, 10.047], [-3.572, 7.923, 10.26], [-3.67, 4.14, 10.376], [-0.646, 4.117, 10.32], [-8.488, 4.031, 10.403], [-6.094, 2.227, 10.464], [-7.816, 11.076, 10.629], [-2.289, 1.578, 10.784], [1.432, 6.258, 10.912], [-11.103, 5.695, 11.009], [-9.887, 7.868, 10.929], [-6.004, 4.586, 11.114], [-8.2, 9.039, 12.613], [-4.842, 6.156, 12.626], [-8.671, 6.219, 12.529], [-9.979, 3.272, 12.71], [-2.139, 4.159, 12.677], [-4.77, 3.008, 12.75], [-0.167, 7.897, 12.822], [-0.883, 0.086, 12.77], [-3.209, 8.894, 12.808], [0.723, 4.003, 12.797], [-7.28, 3.809, 13.015], [-5.704, 8.578, 13.125], [-2.646, 1.763, 13.282], [1.618, 6.252, 13.375], [-2.39, 6.591, 13.449], [-10.914, 5.559, 13.481], [-0.948, 2.653, 14.946], [-0.246, 5.535, 14.915], [-7.178, 7.241, 14.762], [-4.306, 7.536, 15.054], [-8.824, 4.713, 15.07], [-5.745, 4.823, 15.105], [-5.8, 9.971, 15.176], [1.515, 8.043, 15.206], [-8.93, 9.721, 15.23], [-6.972, 2.313, 15.302], [-3.011, 5.012, 15.301], [-4.032, 2.406, 15.308], [-1.516, 7.996, 15.311], [-10.119, 7.199, 15.192], [-11.589, 4.12, 15.353], [-5.7, 6.58, 17.332], [-4.304, 9.234, 17.503], [-7.298, 8.985, 17.318], [1.681, 4.784, 17.418], [-7.156, 3.988, 17.609], [-9.958, 3.647, 17.556], [3.118, 7.39, 17.574], [0.118, 7.11, 17.484], [-2.803, 6.783, 17.454], [-8.637, 6.394, 17.354], [0.442, 2.021, 17.468], [-2.456, 1.825, 17.504], [-1.439, 9.513, 17.619], [-1.159, 4.342, 17.354], [-4.311, 4.058, 17.601], [-7.333, 7.299, 19.572], [-5.968, 9.956, 19.804], [-8.975, 9.7, 19.716], [0.133, 5.358, 19.705], [-8.652, 4.48, 20.05], [-11.468, 4.339, 19.914], [1.526, 8.053, 19.805], [-1.501, 7.713, 19.826], [-4.406, 7.608, 19.724], [-10.277, 7.027, 19.787], [-1.192, 2.618, 20.001], [-4.048, 2.164, 19.969], [-2.866, 10.378, 20.005], [-2.731, 5.013, 19.672], [-5.799, 5.004, 19.882]]}, "structure_relaxed_in_r2scan": {"lattice_angstrom": [[4.012, 8.024, 0.0], [-12.035, 4.012, 0.0], [2.169, -0.127, 37.101]], "species": ["Ti", "Ti", "Ti", "Ti", "Ti", "Ti", "Ti", "Ti", "Ti", "Ti", "Ti", "Ti", "Ti", "Ti", "Ti", "P", "P", "P", "P", "P", "P", "Ti", "P", "Ti", "Ti", "Ti", "Ti", "Ti", "Ti", "Ti", "Ti", "Ti", "Ti", "P", "Ti", "Ti", "P", "Ti", "In", "In", "In", "In", "In", "In", "In", "P", "P", "P", "P", "P", "P", "P", "Al", "Al", "Al", "Al", "Al", "Al", "Al", "P", "P", "P", "P", "P", "P", "P", "In", "In", "In", "In", "In", "In", "In", "P", "P", "P", "P", "P", "P", "P", "Al", "Al", "Al", "Al", "Al", "Al", "Al", "P", "P", "P", "P", "P", "P", "P", "In", "In", "In", "In", "In", "In", "In", "P", "P", "P", "P", "P", "P", "P", "Al", "Al", "Al", "Al", "Al", "Al", "Al", "P", "P", "P", "P", "P", "P", "P", "In", "In", "In", "In", "In", "In", "In", "P", "P", "P", "P", "P", "P", "P", "Al", "Al", "Al", "Al", "Al", "Al", "Ti", "Al", "Ti", "Ti", "Ti", "P", "P", "Ti", "Ti", "Ti", "Ti", "Ti", "Ti", "Ti", "Ti", "Ti", "Ti", "Ti", "P", "P", "P", "P", "P", "Ti", "Ti", "Ti", "Ti", "Ti", "Ti", "Ti", "Ti", "Ti", "Ti", "Ti", "Ti", "Ti", "Ti", "Ti", "Ti", "Ti", "Ti", "Ti", "Ti", "Ti", "Ti", "Ti", "Ti", "Ti", "Ti", "Ti", "Ti", "Ti", "Ti", "Ti", "Ti", "Ti", "Ti", "Ti", "Ti", "Ti", "Ti", "Ti", "Ti", "Ti", "Ti", "Ti", "Ti", "Ti"], "cartesian_positions_angstrom": [[-5.36, 6.707, -15.244], [2.362, 5.07, -15.298], [-6.276, 4.084, -15.272], [-3.685, 9.432, -14.992], [-10.788, 6.551, -15.176], [3.659, 7.469, -14.697], [-0.391, 4.883, -15.041], [-8.025, 7.007, -15.171], [0.931, 7.555, -15.002], [-3.285, 4.748, -15.07], [-6.509, 9.47, -14.991], [-1.891, 7.35, -15.002], [-1.528, 2.095, -14.944], [-9.229, 4.101, -14.37], [-4.54, 1.986, -14.368], [-3.769, 6.878, -13.498], [-7.182, 5.529, -13.438], [0.485, 1.206, -13.197], [-8.248, 9.044, -13.202], [-4.927, 9.98, -12.938], [-2.843, 3.283, -12.995], [-6.754, 3.077, -12.903], [-0.315, 7.922, -12.733], [1.377, 5.824, -12.827], [-1.685, 5.74, -12.76], [-6.156, 7.778, -12.634], [-2.025, 0.811, -12.538], [-9.394, 6.762, -12.675], [-4.814, 4.84, -12.634], [-6.974, 10.989, -12.144], [-0.421, 3.345, -12.39], [-2.663, 8.408, -12.034], [-4.34, 2.105, -11.281], [1.359, 4.135, -10.97], [-7.498, 5.454, -10.997], [-3.924, 10.528, -10.648], [-5.836, 3.823, -10.631], [-8.311, 8.237, -10.571], [-5.221, 7.07, -10.156], [1.956, 6.801, -10.103], [-1.937, 5.84, -9.952], [-1.746, 1.899, -9.895], [-10.134, 5.426, -10.018], [-6.331, 10.142, -9.518], [-2.018, 8.873, -9.353], [-7.894, 6.12, -8.546], [-3.92, 1.994, -8.362], [0.08, 6.107, -8.353], [-8.387, 9.995, -8.19], [-3.912, 6.084, -8.231], [-4.084, 10.05, -8.148], [0.13, 1.962, -8.232], [-4.043, 4.024, -7.048], [0.053, 4.074, -7.062], [-7.969, 4.154, -7.058], [0.057, 8.027, -6.99], [-8.096, 7.966, -7.02], [4.008, 8.019, -6.932], [-4.013, 8.002, -6.864], [-9.982, 4.019, -5.718], [1.99, 3.993, -5.673], [-6.013, 4.024, -5.704], [-6.081, 8.018, -5.693], [2.018, 8.027, -5.647], [-1.996, 4.015, -5.752], [-1.962, 8.044, -5.663], [-6.018, 10.03, -4.14], [-10.03, 6.018, -4.14], [-2.006, 10.03, -4.14], [-6.018, 6.018, -4.14], [2.006, 6.018, -4.14], [-2.006, 2.006, -4.14], [-2.006, 6.018, -4.14], [-4.012, 10.03, -2.588], [-8.024, 6.018, -2.588], [-4.012, 2.006, -2.588], [-4.012, 6.018, -2.588], [-8.024, 10.03, -2.588], [0.0, 2.006, -2.588], [0.0, 6.018, -2.588], [-8.024, 4.012, -1.294], [-8.024, 8.024, -1.294], [-4.012, 4.012, -1.294], [-4.012, 8.024, -1.294], [0.0, 0.0, -1.294], [0.0, 4.012, -1.294], [0.0, 8.024, -1.294], [-10.03, 4.012, 0.0], [2.006, 4.012, 0.0], [-6.018, 4.012, 0.0], [-6.018, 8.024, 0.0], [2.006, 8.024, 0.0], [-2.006, 4.012, 0.0], [-2.006, 8.024, 0.0], [-6.018, 10.03, 1.552], [-10.03, 6.018, 1.552], [-2.006, 10.03, 1.552], [-6.018, 6.018, 1.552], [2.006, 6.018, 1.552], [-2.006, 2.006, 1.552], [-2.006, 6.018, 1.552], [-4.012, 10.03, 3.104], [-8.024, 6.018, 3.104], [-4.012, 2.006, 3.104], [-4.012, 6.018, 3.104], [-8.024, 10.03, 3.104], [0.0, 2.006, 3.104], [0.0, 6.018, 3.104], [-8.024, 4.012, 4.398], [-8.024, 8.024, 4.398], [-4.012, 4.012, 4.398], [-4.012, 8.024, 4.398], [0.0, 0.0, 4.398], [0.0, 4.012, 4.398], [0.0, 8.024, 4.398], [-10.026, 4.083, 5.716], [1.992, 3.968, 5.681], [-6.003, 4.04, 5.705], [-5.997, 7.982, 5.711], [1.994, 8.013, 5.686], [-2.006, 4.018, 5.69], [-1.997, 8.051, 5.714], [-2.086, 10.075, 7.255], [-2.064, 1.994, 7.204], [-5.923, 10.052, 7.169], [-2.039, 6.029, 7.227], [1.975, 5.978, 7.186], [-10.063, 6.066, 7.369], [-6.014, 5.994, 7.342], [-7.978, 9.909, 8.6], [-0.005, 5.989, 8.816], [-3.937, 6.037, 8.867], [-8.025, 5.93, 8.889], [-4.017, 2.055, 8.889], [-4.039, 10.037, 8.96], [-0.174, 2.096, 8.893], [-0.586, 7.98, 10.118], [-7.764, 8.053, 10.024], [-3.511, 7.931, 10.267], [-3.73, 4.169, 10.358], [-0.578, 4.094, 10.301], [-8.411, 4.032, 10.458], [-6.051, 2.225, 10.492], [-7.828, 11.04, 10.641], [-2.422, 1.74, 10.821], [1.427, 6.2, 10.906], [-11.154, 5.699, 11.043], [-9.858, 7.836, 11.012], [-6.034, 4.6, 11.168], [-8.205, 9.101, 12.608], [-4.886, 6.15, 12.682], [-8.671, 6.207, 12.579], [-9.979, 3.261, 12.662], [-2.095, 4.134, 12.586], [-4.721, 3.021, 12.711], [-0.198, 7.924, 12.789], [-0.908, 0.122, 12.758], [-3.296, 8.933, 12.822], [0.681, 3.985, 12.834], [-7.286, 3.801, 13.089], [-5.76, 8.522, 13.134], [-2.661, 1.757, 13.321], [1.571, 6.277, 13.362], [-2.432, 6.595, 13.397], [-10.929, 5.543, 13.489], [-0.958, 2.621, 14.999], [-0.16, 5.487, 15.023], [-7.195, 7.195, 14.807], [-4.347, 7.536, 15.091], [-8.842, 4.692, 15.13], [-5.731, 4.839, 15.167], [-5.807, 9.969, 15.153], [1.48, 8.025, 15.238], [-8.998, 9.669, 15.247], [-6.998, 2.271, 15.322], [-2.995, 5.0, 15.286], [-4.116, 2.422, 15.28], [-1.533, 7.934, 15.328], [-10.158, 7.146, 15.25], [-11.642, 4.094, 15.35], [-5.708, 6.552, 17.344], [-4.325, 9.233, 17.488], [-7.279, 8.943, 17.256], [1.661, 4.747, 17.422], [-7.164, 3.974, 17.62], [-9.963, 3.641, 17.526], [3.096, 7.34, 17.55], [0.114, 7.096, 17.495], [-2.814, 6.765, 17.454], [-8.628, 6.351, 17.37], [0.423, 1.99, 17.447], [-2.457, 1.814, 17.497], [-1.432, 9.491, 17.547], [-1.18, 4.315, 17.35], [-4.308, 4.032, 17.575], [-7.349, 7.305, 19.551], [-6.0, 9.947, 19.766], [-8.985, 9.681, 19.699], [0.136, 5.388, 19.711], [-8.718, 4.507, 20.003], [-11.529, 4.294, 19.882], [1.505, 8.066, 19.784], [-1.523, 7.719, 19.802], [-4.432, 7.605, 19.691], [-10.288, 7.03, 19.797], [-1.196, 2.634, 19.929], [-4.109, 2.204, 19.833], [-2.944, 10.335, 19.905], [-2.749, 5.013, 19.655], [-5.822, 4.971, 19.846]]}}, {"contact_face": "(10-11)", "contact_strains_percent": [6.5, -2.6], "area_angstrom2": 80.5, "formula": "Al20In20P48Ti57", "electron_barrier_eV": 0.93, "hole_barrier_eV": 1.31, "interface_energy_J_per_m2": -1.52, "rough_electron_barriers_at_the_semiconductors_upper_and_lower_faces_from_the_field_in_its_middle_eV": [0.78, 1.08], "k_mesh": [6, 2, 1], "largest_force_eV_per_angstrom": 0.084, "relaxation_settled": true, "thickest_mixed_layer_angstrom": 3.7, "contact_atoms": 57, "contact_atoms_over_3.6_angstrom_from_the_semiconductors": 17, "structure_from_the_learned_potential": {"lattice_angstrom": [[4.012, 4.012, 0.0], [-12.035, 8.024, 0.0], [-1.729, 2.391, 36.018]], "species": ["Ti", "Ti", "Ti", "Ti", "Ti", "Ti", "Ti", "Ti", "Ti", "Ti", "P", "P", "P", "P", "Ti", "P", "Ti", "Ti", "Ti", "Ti", "Ti", "Ti", "In", "P", "Ti", "Ti", "In", "In", "In", "In", "P", "P", "P", "P", "P", "Al", "Al", "Al", "Al", "Al", "P", "P", "P", "P", "P", "In", "In", "In", "In", "In", "P", "P", "P", "P", "P", "Al", "Al", "Al", "Al", "Al", "P", "P", "P", "P", "P", "In", "In", "In", "In", "In", "P", "P", "P", "P", "P", "Al", "Al", "Al", "Al", "Al", "P", "P", "P", "P", "P", "In", "In", "In", "In", "In", "P", "P", "P", "P", "P", "Al", "Al", "Al", "Al", "Al", "Ti", "P", "P", "Ti", "P", "Ti", "Ti", "P", "Ti", "Ti", "Ti", "Ti", "P", "Ti", "P", "P", "Ti", "Ti", "Ti", "Ti", "Ti", "Ti", "Ti", "Ti", "Ti", "Ti", "Ti", "Ti", "Ti", "Ti", "Ti", "Ti", "Ti", "Ti", "Ti", "Ti", "Ti", "Ti", "Ti", "Ti", "Ti", "Ti", "Ti", "Ti", "Ti"], "cartesian_positions_angstrom": [[-9.349, 6.544, -14.997], [-1.512, 1.96, -15.018], [-6.846, 5.279, -14.816], [-11.615, 7.998, -14.874], [-4.234, 3.709, -14.697], [-1.784, 4.807, -14.521], [-8.701, 9.238, -14.618], [-6.158, 7.96, -14.396], [-3.798, 6.794, -14.109], [1.097, 3.038, -14.617], [0.451, 5.44, -13.882], [-6.97, 10.124, -13.211], [-7.922, 7.003, -13.059], [-0.036, 1.586, -12.94], [-1.296, 6.741, -12.506], [-3.46, 4.908, -12.449], [2.941, 3.379, -12.521], [-2.086, 2.901, -12.422], [-5.818, 5.789, -12.368], [-10.118, 8.168, -12.344], [-4.713, 8.895, -12.145], [-7.547, 8.742, -11.361], [0.405, 4.626, -11.178], [-2.693, 8.111, -10.826], [-2.207, 5.764, -10.17], [-4.352, 3.919, -10.173], [-9.987, 9.929, -9.987], [-9.822, 6.58, -9.829], [-5.976, 6.68, -9.696], [-1.872, 2.587, -9.594], [-7.936, 10.001, -8.381], [-0.291, 6.03, -8.417], [-3.903, 5.882, -8.347], [0.136, 1.997, -8.246], [-7.969, 6.084, -8.158], [-8.004, 11.996, -7.026], [-3.997, 7.984, -7.032], [0.02, 4.05, -7.02], [-4.073, 3.96, -6.974], [-7.994, 8.075, -6.924], [-10.034, 8.034, -5.682], [-2.035, 8.01, -5.677], [-5.971, 8.026, -5.681], [2.021, 4.029, -5.717], [-2.011, 3.996, -5.728], [-6.018, 10.03, -4.14], [-2.006, 6.018, -4.14], [-6.018, 6.018, -4.14], [2.006, 2.006, -4.14], [-2.006, 2.006, -4.14], [-8.024, 6.018, -2.588], [0.0, 6.018, -2.588], [-4.012, 6.018, -2.588], [-8.024, 10.03, -2.588], [0.0, 2.006, -2.588], [-8.024, 8.024, -1.294], [-4.012, 4.012, -1.294], [-4.012, 8.024, -1.294], [0.0, 0.0, -1.294], [0.0, 4.012, -1.294], [-10.03, 8.024, 0.0], [-2.006, 8.024, 0.0], [-6.018, 8.024, 0.0], [2.006, 4.012, 0.0], [-2.006, 4.012, 0.0], [-6.018, 10.03, 1.552], [-2.006, 6.018, 1.552], [-6.018, 6.018, 1.552], [2.006, 2.006, 1.552], [-2.006, 2.006, 1.552], [-8.024, 6.018, 3.104], [0.0, 6.018, 3.104], [-4.012, 6.018, 3.104], [-8.024, 10.03, 3.104], [0.0, 2.006, 3.104], [-8.024, 8.024, 4.398], [-4.012, 4.012, 4.398], [-4.012, 8.024, 4.398], [0.0, 0.0, 4.398], [0.0, 4.012, 4.398], [-10.028, 8.137, 5.605], [-1.992, 7.923, 5.746], [-6.028, 7.922, 5.668], [2.014, 4.109, 5.732], [-2.016, 3.989, 5.752], [-6.015, 10.07, 6.952], [1.994, 2.069, 7.201], [-6.022, 5.926, 7.276], [-1.982, 5.93, 7.409], [-2.046, 2.047, 7.426], [-8.193, 5.906, 8.602], [-7.889, 10.144, 8.664], [0.095, 2.109, 8.838], [-4.062, 5.883, 8.969], [-0.01, 5.838, 9.152], [-7.905, 7.986, 9.592], [-11.854, 8.093, 9.993], [-4.556, 3.913, 10.212], [0.452, 3.785, 10.562], [-5.829, 6.83, 10.744], [-5.871, 9.608, 10.762], [-3.593, 9.111, 11.296], [-9.73, 8.104, 11.031], [-3.301, 6.517, 11.341], [2.646, 4.492, 11.734], [-0.915, 5.735, 12.046], [-9.266, 10.133, 12.33], [-3.114, 4.089, 12.297], [-5.595, 4.818, 12.578], [-7.967, 7.217, 12.604], [-1.079, 2.763, 12.684], [-4.822, 7.965, 13.076], [-6.909, 9.46, 13.109], [-11.189, 8.0, 12.934], [-2.519, 6.872, 13.816], [0.228, 4.554, 13.885], [-4.107, 2.932, 14.445], [2.601, 4.478, 14.432], [-9.631, 6.63, 14.914], [-7.063, 5.059, 14.938], [-8.682, 9.565, 14.889], [-2.003, 4.578, 14.74], [0.779, 2.3, 14.696], [-4.434, 5.984, 15.19], [-6.672, 7.787, 15.126], [-2.159, 6.774, 16.625], [-4.659, 8.331, 16.988], [-7.034, 9.739, 17.107], [2.413, 3.234, 16.847], [0.238, 4.95, 16.445], [-3.674, 4.008, 17.041], [-6.196, 5.716, 17.4], [-8.495, 7.252, 17.316], [-10.976, 8.532, 16.735], [-1.326, 2.349, 16.674], [-4.054, 6.28, 18.925], [-6.52, 7.982, 19.357], [-9.117, 9.514, 19.082], [0.479, 2.892, 18.857], [-1.584, 4.717, 18.753], [-5.54, 3.562, 19.448], [-7.996, 5.288, 19.537], [-10.446, 6.889, 19.312], [-0.916, 0.382, 19.036], [-3.113, 2.045, 19.017]]}, "structure_relaxed_in_r2scan": {"lattice_angstrom": [[4.012, 4.012, 0.0], [-12.035, 8.024, 0.0], [-1.742, 2.416, 35.967]], "species": ["Ti", "Ti", "Ti", "Ti", "Ti", "Ti", "Ti", "Ti", "Ti", "Ti", "P", "P", "P", "P", "Ti", "P", "Ti", "Ti", "Ti", "Ti", "Ti", "Ti", "In", "P", "Ti", "Ti", "In", "In", "In", "In", "P", "P", "P", "P", "P", "Al", "Al", "Al", "Al", "Al", "P", "P", "P", "P", "P", "In", "In", "In", "In", "In", "P", "P", "P", "P", "P", "Al", "Al", "Al", "Al", "Al", "P", "P", "P", "P", "P", "In", "In", "In", "In", "In", "P", "P", "P", "P", "P", "Al", "Al", "Al", "Al", "Al", "P", "P", "P", "P", "P", "In", "In", "In", "In", "In", "P", "P", "P", "P", "P", "Al", "Al", "Al", "Al", "Al", "Ti", "P", "P", "Ti", "P", "Ti", "Ti", "P", "Ti", "Ti", "Ti", "Ti", "P", "Ti", "P", "P", "Ti", "Ti", "Ti", "Ti", "Ti", "Ti", "Ti", "Ti", "Ti", "Ti", "Ti", "Ti", "Ti", "Ti", "Ti", "Ti", "Ti", "Ti", "Ti", "Ti", "Ti", "Ti", "Ti", "Ti", "Ti", "Ti", "Ti", "Ti", "Ti"], "cartesian_positions_angstrom": [[-9.317, 6.54, -14.914], [-1.447, 1.994, -14.991], [-6.762, 5.348, -14.82], [-11.597, 7.999, -14.795], [-4.219, 3.797, -14.723], [-1.767, 4.796, -14.462], [-8.732, 9.261, -14.518], [-6.184, 8.0, -14.319], [-3.813, 6.84, -14.14], [1.134, 3.084, -14.512], [0.46, 5.529, -13.939], [-6.984, 10.129, -13.132], [-7.914, 7.067, -12.949], [-0.026, 1.612, -12.843], [-1.338, 6.786, -12.56], [-3.487, 4.952, -12.454], [2.949, 3.409, -12.441], [-2.125, 2.91, -12.386], [-5.824, 5.794, -12.342], [-10.132, 8.171, -12.293], [-4.734, 8.97, -12.106], [-7.596, 8.826, -11.203], [0.355, 4.559, -11.257], [-2.748, 8.085, -10.837], [-2.243, 5.735, -10.219], [-4.368, 3.901, -10.199], [-10.028, 10.08, -9.98], [-9.79, 6.615, -9.799], [-5.991, 6.699, -9.679], [-1.917, 2.611, -9.568], [-7.929, 9.977, -8.379], [-0.304, 5.992, -8.422], [-3.922, 5.886, -8.355], [0.103, 1.974, -8.259], [-7.959, 6.067, -8.134], [-8.013, 11.975, -7.03], [-3.992, 7.962, -7.025], [0.01, 4.029, -7.021], [-4.082, 3.946, -6.988], [-7.995, 8.061, -6.91], [-10.043, 8.032, -5.681], [-2.032, 8.009, -5.675], [-5.97, 8.022, -5.673], [2.014, 4.019, -5.715], [-2.022, 3.991, -5.728], [-6.018, 10.03, -4.14], [-2.006, 6.018, -4.14], [-6.018, 6.018, -4.14], [2.006, 2.006, -4.14], [-2.006, 2.006, -4.14], [-8.024, 6.018, -2.588], [0.0, 6.018, -2.588], [-4.012, 6.018, -2.588], [-8.024, 10.03, -2.588], [0.0, 2.006, -2.588], [-8.024, 8.024, -1.294], [-4.012, 4.012, -1.294], [-4.012, 8.024, -1.294], [0.0, 0.0, -1.294], [0.0, 4.012, -1.294], [-10.03, 8.024, 0.0], [-2.006, 8.024, 0.0], [-6.018, 8.024, 0.0], [2.006, 4.012, 0.0], [-2.006, 4.012, 0.0], [-6.018, 10.03, 1.552], [-2.006, 6.018, 1.552], [-6.018, 6.018, 1.552], [2.006, 2.006, 1.552], [-2.006, 2.006, 1.552], [-8.024, 6.018, 3.104], [0.0, 6.018, 3.104], [-4.012, 6.018, 3.104], [-8.024, 10.03, 3.104], [0.0, 2.006, 3.104], [-8.024, 8.024, 4.398], [-4.012, 4.012, 4.398], [-4.012, 8.024, 4.398], [0.0, 0.0, 4.398], [0.0, 4.012, 4.398], [-10.032, 8.15, 5.599], [-1.99, 7.923, 5.734], [-6.032, 7.92, 5.673], [2.009, 4.106, 5.732], [-2.013, 3.978, 5.752], [-6.034, 10.079, 6.938], [1.977, 2.073, 7.212], [-6.03, 5.907, 7.279], [-1.978, 5.928, 7.397], [-2.06, 2.042, 7.442], [-8.217, 5.92, 8.583], [-7.908, 10.178, 8.662], [0.088, 2.102, 8.867], [-4.057, 5.882, 8.958], [-0.024, 5.809, 9.18], [-7.899, 7.999, 9.55], [-11.88, 8.103, 10.042], [-4.478, 3.91, 10.219], [0.45, 3.72, 10.646], [-5.866, 6.866, 10.754], [-5.96, 9.67, 10.761], [-3.665, 9.116, 11.272], [-9.723, 8.089, 11.018], [-3.363, 6.53, 11.36], [2.614, 4.468, 11.791], [-0.941, 5.742, 12.015], [-9.21, 10.094, 12.239], [-3.134, 4.212, 12.411], [-5.637, 4.789, 12.497], [-7.986, 7.234, 12.605], [-1.173, 2.782, 12.716], [-4.808, 8.017, 13.117], [-6.919, 9.47, 13.104], [-11.19, 8.027, 12.942], [-2.463, 6.852, 13.796], [0.321, 4.626, 13.868], [-4.077, 2.981, 14.466], [2.726, 4.444, 14.634], [-9.599, 6.586, 14.91], [-6.991, 5.04, 14.9], [-8.702, 9.496, 14.902], [-1.929, 4.567, 14.858], [0.791, 2.343, 14.624], [-4.391, 5.868, 15.039], [-6.687, 7.771, 15.123], [-2.173, 6.796, 16.657], [-4.652, 8.346, 16.949], [-7.087, 9.743, 17.089], [2.281, 3.104, 16.889], [0.319, 5.015, 16.483], [-3.656, 4.071, 17.085], [-6.177, 5.675, 17.374], [-8.519, 7.283, 17.302], [-11.058, 8.518, 16.655], [-1.219, 2.374, 16.754], [-4.012, 6.353, 18.918], [-6.498, 7.988, 19.244], [-9.196, 9.519, 19.053], [0.467, 2.88, 18.889], [-1.525, 4.804, 18.744], [-5.522, 3.621, 19.43], [-7.974, 5.258, 19.51], [-10.405, 6.839, 19.383], [-0.828, 0.429, 18.995], [-3.036, 2.135, 19.047]]}}, {"contact_face": "(0001)", "contact_strains_percent": [5.7, -5.8], "area_angstrom2": 96.6, "formula": "Al24In24P57Ti89", "electron_barrier_eV": 1.02, "hole_barrier_eV": 1.21, "interface_energy_J_per_m2": -1.47, "rough_electron_barriers_at_the_semiconductors_upper_and_lower_faces_from_the_field_in_its_middle_eV": [0.9, 1.14], "depth_of_the_deepest_atom_whose_bonding_differs_from_the_bulks_angstrom": 3.9, "k_mesh": [4, 2, 1], "largest_force_eV_per_angstrom": 0.141, "relaxation_settled": true, "thickest_mixed_layer_angstrom": 3.2, "contact_atoms": 89, "contact_atoms_over_3.6_angstrom_from_the_semiconductors": 39, "structure_from_the_learned_potential": {"lattice_angstrom": [[-8.024, 0.0, 0.0], [-4.012, -12.035, 0.0], [-2.61, -4.658, 39.357]], "species": ["Ti", "Ti", "Ti", "Ti", "Ti", "Ti", "Ti", "Ti", "Ti", "Ti", "Ti", "Ti", "Ti", "P", "P", "P", "P", "P", "Ti", "Ti", "Ti", "Ti", "Ti", "Ti", "Ti", "Ti", "Ti", "P", "Ti", "Ti", "Ti", "P", "In", "In", "In", "In", "In", "In", "P", "P", "P", "P", "P", "P", "Al", "Al", "Al", "Al", "Al", "Al", "P", "P", "P", "P", "P", "P", "In", "In", "In", "In", "In", "In", "P", "P", "P", "P", "P", "P", "Al", "Al", "Al", "Al", "Al", "Al", "P", "P", "P", "P", "P", "P", "In", "In", "In", "In", "In", "In", "P", "P", "P", "P", "P", "P", "Al", "Al", "Al", "Al", "Al", "Al", "P", "P", "P", "P", "P", "P", "In", "In", "In", "In", "In", "In", "P", "P", "P", "P", "P", "Al", "P", "Al", "Al", "Al", "Ti", "Al", "Al", "Ti", "P", "P", "Ti", "Ti", "P", "Ti", "Ti", "Ti", "Ti", "Ti", "Ti", "Ti", "Ti", "P", "P", "P", "P", "P", "Ti", "Ti", "Ti", "Ti", "Ti", "Ti", "Ti", "Ti", "Ti", "Ti", "Ti", "Ti", "Ti", "Ti", "Ti", "Ti", "Ti", "Ti", "Ti", "Ti", "Ti", "Ti", "Ti", "Ti", "Ti", "Ti", "Ti", "Ti", "Ti", "Ti", "Ti", "Ti", "Ti", "Ti", "Ti", "Ti", "Ti", "Ti", "Ti", "Ti", "Ti", "Ti", "Ti", "Ti", "Ti", "Ti", "Ti", "Ti", "Ti", "Ti", "Ti", "Ti"], "cartesian_positions_angstrom": [[-5.054, -0.408, -15.342], [-7.963, -6.808, -15.143], [-2.744, -7.712, -15.126], [-11.23, -10.529, -15.252], [-5.087, -5.917, -15.106], [-4.708, -3.161, -14.95], [-7.402, -4.193, -15.03], [-2.178, -2.272, -14.948], [-7.64, -1.329, -14.691], [-2.299, -4.958, -14.895], [-6.186, -11.59, -14.965], [-8.524, -9.632, -14.913], [-5.707, -8.788, -14.751], [-3.836, -1.214, -13.279], [-8.792, -3.411, -13.182], [-4.576, -10.559, -13.174], [-3.581, -6.42, -13.076], [-7.548, -8.052, -13.018], [-6.235, -2.594, -12.82], [-9.109, -5.993, -12.692], [-10.198, -11.774, -12.72], [-6.159, -5.683, -12.65], [-10.207, -8.794, -12.65], [-1.308, -0.994, -12.46], [-7.121, -10.553, -12.484], [-3.19, -3.67, -12.447], [-5.184, -8.221, -11.983], [-5.223, -3.821, -11.077], [-4.139, -1.31, -10.791], [-4.204, -10.606, -10.768], [-7.946, -7.516, -10.678], [-6.246, -11.881, -10.506], [-7.0, -1.21, -10.413], [-9.294, -10.385, -10.403], [-2.141, -5.769, -10.083], [-1.942, -2.701, -9.799], [-5.725, -6.047, -9.788], [-6.191, -9.373, -9.406], [-8.003, -6.097, -8.435], [-4.148, -1.977, -8.393], [-3.88, -10.029, -8.359], [-8.022, -2.054, -8.27], [-3.836, -6.005, -8.194], [-8.251, -9.988, -8.102], [-7.944, -4.079, -7.054], [-0.065, 0.007, -7.022], [-3.99, -3.934, -7.021], [-3.944, -8.054, -6.994], [-4.032, -0.059, -6.996], [-8.077, -7.96, -6.929], [-10.043, -8.007, -5.627], [-1.951, -4.003, -5.735], [-5.995, -8.022, -5.722], [-5.981, -4.032, -5.701], [-10.073, -12.049, -5.712], [-6.05, -12.029, -5.69], [-10.03, -10.03, -4.14], [-2.006, -6.018, -4.14], [-6.018, -10.03, -4.14], [-6.018, -6.018, -4.14], [-6.018, -2.006, -4.14], [-2.006, -2.006, -4.14], [-8.024, -10.03, -2.588], [-8.024, -6.018, -2.588], [-4.012, -10.03, -2.588], [-4.012, -6.018, -2.588], [-4.012, -2.006, -2.588], [-8.024, -2.006, -2.588], [-8.024, -8.024, -1.294], [-8.024, -4.012, -1.294], [-4.012, -8.024, -1.294], [-4.012, -4.012, -1.294], [-8.024, -12.035, -1.294], [0.0, 0.0, -1.294], [-10.03, -8.024, 0.0], [-2.006, -4.012, 0.0], [-6.018, -8.024, 0.0], [-6.018, -4.012, 0.0], [-10.03, -12.035, 0.0], [-6.018, -12.035, 0.0], [-10.03, -10.03, 1.552], [-2.006, -6.018, 1.552], [-6.018, -10.03, 1.552], [-6.018, -6.018, 1.552], [-6.018, -2.006, 1.552], [-2.006, -2.006, 1.552], [-8.024, -10.03, 3.104], [-8.024, -6.018, 3.104], [-4.012, -10.03, 3.104], [-4.012, -6.018, 3.104], [-4.012, -2.006, 3.104], [-8.024, -2.006, 3.104], [-8.024, -8.024, 4.398], [-8.024, -4.012, 4.398], [-4.012, -8.024, 4.398], [-4.012, -4.012, 4.398], [-8.024, -12.035, 4.398], [0.0, 0.0, 4.398], [-10.007, -8.084, 5.731], [-2.026, -4.072, 5.684], [-6.044, -8.123, 5.709], [-6.005, -3.944, 5.606], [-10.013, -11.912, 5.725], [-6.017, -12.034, 5.742], [-6.201, -5.985, 7.033], [-5.953, -1.936, 7.125], [-2.185, -2.068, 7.211], [-2.127, -6.079, 7.267], [-6.214, -10.093, 7.43], [-9.624, -10.001, 7.453], [-8.025, -2.313, 8.54], [-4.27, -5.936, 8.602], [-3.924, -9.678, 8.836], [-8.072, -5.874, 8.699], [-4.118, -2.111, 9.031], [-7.849, -10.877, 9.602], [-11.276, -11.363, 10.13], [-4.362, -7.677, 10.21], [-4.658, -4.227, 10.222], [-0.941, -0.993, 10.324], [-6.356, -1.749, 10.322], [-8.038, -4.003, 10.253], [-6.79, -6.418, 10.573], [-9.957, -9.358, 10.818], [-7.526, -8.823, 10.842], [-2.279, -6.875, 10.928], [-5.426, -10.243, 10.904], [-3.326, -1.274, 11.304], [-9.288, -12.056, 11.583], [-2.853, -5.049, 12.394], [-8.614, -7.228, 12.586], [-6.266, -4.374, 12.454], [-6.089, -7.978, 12.713], [-7.711, -10.582, 12.609], [-8.816, -2.445, 12.618], [-11.2, -11.082, 12.689], [-3.509, -8.062, 12.821], [-5.553, -11.996, 12.755], [-3.445, -2.83, 13.196], [-8.638, -4.813, 13.473], [-9.607, -9.306, 13.471], [-4.737, -6.102, 13.621], [-5.626, -1.538, 13.523], [-5.639, -10.264, 14.585], [-2.843, -0.96, 14.625], [-7.087, -5.975, 14.925], [-2.275, -6.492, 14.843], [-8.018, -0.49, 14.843], [-7.307, -3.156, 15.055], [-4.695, -4.095, 14.973], [-7.829, -8.643, 15.057], [-8.967, -11.258, 15.051], [-1.995, -3.629, 15.185], [-11.069, -9.507, 15.36], [-4.99, -7.646, 15.486], [-8.97, -7.219, 17.283], [-6.268, -6.266, 17.531], [-3.508, -5.378, 17.194], [-8.619, -4.64, 17.37], [-9.364, -10.038, 17.456], [-6.454, -9.072, 17.418], [-3.57, -8.104, 17.707], [-6.102, -0.965, 16.887], [-6.964, -11.742, 17.185], [-4.21, -10.967, 17.311], [-5.899, -3.674, 17.605], [-3.684, -2.316, 17.005], [-8.851, -1.792, 17.198], [-2.345, -6.636, 19.765], [-7.6, -5.911, 19.81], [-4.805, -5.054, 19.861], [-2.5, -3.777, 19.197], [-10.96, -9.702, 19.714], [-8.181, -8.652, 19.667], [-5.358, -7.79, 19.778], [-7.301, -0.41, 19.554], [-8.536, -11.544, 19.646], [-5.785, -10.598, 19.634], [-7.726, -3.074, 19.516], [-4.894, -2.138, 19.577], [-2.108, -1.278, 19.651], [-8.875, -7.188, 22.159], [-6.016, -6.351, 22.09], [-3.331, -5.498, 22.307], [-9.09, -4.378, 21.559], [-9.294, -10.057, 21.936], [-6.494, -9.136, 22.094], [-3.622, -8.197, 22.044], [-5.747, -0.864, 22.016], [-7.012, -12.016, 22.065], [-4.162, -10.967, 21.959], [-6.306, -3.602, 21.924], [-3.529, -2.733, 21.937], [-8.504, -1.746, 21.947]]}, "structure_relaxed_in_r2scan": {"lattice_angstrom": [[-8.024, 0.0, 0.0], [-4.012, -12.035, 0.0], [-2.526, -4.596, 39.3]], "species": ["Ti", "Ti", "Ti", "Ti", "Ti", "Ti", "Ti", "Ti", "Ti", "Ti", "Ti", "Ti", "Ti", "P", "P", "P", "P", "P", "Ti", "Ti", "Ti", "Ti", "Ti", "Ti", "Ti", "Ti", "Ti", "P", "Ti", "Ti", "Ti", "P", "In", "In", "In", "In", "In", "In", "P", "P", "P", "P", "P", "P", "Al", "Al", "Al", "Al", "Al", "Al", "P", "P", "P", "P", "P", "P", "In", "In", "In", "In", "In", "In", "P", "P", "P", "P", "P", "P", "Al", "Al", "Al", "Al", "Al", "Al", "P", "P", "P", "P", "P", "P", "In", "In", "In", "In", "In", "In", "P", "P", "P", "P", "P", "P", "Al", "Al", "Al", "Al", "Al", "Al", "P", "P", "P", "P", "P", "P", "In", "In", "In", "In", "In", "In", "P", "P", "P", "P", "P", "Al", "P", "Al", "Al", "Al", "Ti", "Al", "Al", "Ti", "P", "P", "Ti", "Ti", "P", "Ti", "Ti", "Ti", "Ti", "Ti", "Ti", "Ti", "Ti", "P", "P", "P", "P", "P", "Ti", "Ti", "Ti", "Ti", "Ti", "Ti", "Ti", "Ti", "Ti", "Ti", "Ti", "Ti", "Ti", "Ti", "Ti", "Ti", "Ti", "Ti", "Ti", "Ti", "Ti", "Ti", "Ti", "Ti", "Ti", "Ti", "Ti", "Ti", "Ti", "Ti", "Ti", "Ti", "Ti", "Ti", "Ti", "Ti", "Ti", "Ti", "Ti", "Ti", "Ti", "Ti", "Ti", "Ti", "Ti", "Ti", "Ti", "Ti", "Ti", "Ti", "Ti", "Ti"], "cartesian_positions_angstrom": [[-5.191, -0.385, -15.249], [-8.064, -6.82, -15.171], [-2.78, -7.703, -15.034], [-11.337, -10.443, -15.2], [-5.142, -5.937, -15.022], [-4.784, -3.182, -14.98], [-7.499, -4.171, -15.021], [-2.196, -2.306, -14.958], [-7.758, -1.218, -14.6], [-2.371, -4.958, -14.939], [-6.35, -11.681, -14.977], [-8.589, -9.633, -14.898], [-5.81, -8.884, -14.889], [-3.916, -1.265, -13.246], [-8.841, -3.344, -13.137], [-4.789, -10.714, -13.212], [-3.524, -6.36, -12.993], [-7.422, -8.043, -13.078], [-6.307, -2.548, -12.82], [-8.984, -5.906, -12.736], [-10.214, -11.7, -12.632], [-6.096, -5.658, -12.552], [-9.872, -8.62, -12.546], [-1.437, -1.039, -12.369], [-7.292, -10.585, -12.46], [-3.213, -3.731, -12.39], [-5.047, -8.262, -12.179], [-5.266, -3.77, -11.057], [-4.215, -1.313, -10.78], [-4.241, -10.696, -10.792], [-7.831, -7.435, -10.765], [-6.365, -11.852, -10.469], [-7.037, -1.276, -10.394], [-9.383, -10.315, -10.276], [-2.047, -5.788, -10.109], [-2.023, -2.769, -9.786], [-5.662, -6.069, -9.752], [-6.158, -9.316, -9.477], [-7.944, -6.086, -8.405], [-4.206, -1.991, -8.371], [-3.854, -10.038, -8.399], [-8.11, -2.071, -8.266], [-3.747, -6.022, -8.208], [-8.148, -9.984, -8.08], [-7.951, -4.084, -7.04], [-0.066, -0.009, -7.032], [-3.994, -3.964, -7.015], [-3.911, -8.063, -7.004], [-4.01, -0.063, -6.99], [-8.035, -7.958, -6.922], [-10.011, -8.012, -5.632], [-1.958, -4.006, -5.721], [-5.961, -8.024, -5.717], [-5.986, -4.029, -5.694], [-10.07, -12.045, -5.718], [-6.036, -12.031, -5.683], [-10.03, -10.03, -4.14], [-2.006, -6.018, -4.14], [-6.018, -10.03, -4.14], [-6.018, -6.018, -4.14], [-6.018, -2.006, -4.14], [-2.006, -2.006, -4.14], [-8.024, -10.03, -2.588], [-8.024, -6.018, -2.588], [-4.012, -10.03, -2.588], [-4.012, -6.018, -2.588], [-4.012, -2.006, -2.588], [-8.024, -2.006, -2.588], [-8.024, -8.024, -1.294], [-8.024, -4.012, -1.294], [-4.012, -8.024, -1.294], [-4.012, -4.012, -1.294], [-8.024, -12.035, -1.294], [0.0, 0.0, -1.294], [-10.03, -8.024, 0.0], [-2.006, -4.012, 0.0], [-6.018, -8.024, 0.0], [-6.018, -4.012, 0.0], [-10.03, -12.035, 0.0], [-6.018, -12.035, 0.0], [-10.03, -10.03, 1.552], [-2.006, -6.018, 1.552], [-6.018, -10.03, 1.552], [-6.018, -6.018, 1.552], [-6.018, -2.006, 1.552], [-2.006, -2.006, 1.552], [-8.024, -10.03, 3.104], [-8.024, -6.018, 3.104], [-4.012, -10.03, 3.104], [-4.012, -6.018, 3.104], [-4.012, -2.006, 3.104], [-8.024, -2.006, 3.104], [-8.024, -8.024, 4.398], [-8.024, -4.012, 4.398], [-4.012, -8.024, 4.398], [-4.012, -4.012, 4.398], [-8.024, -12.035, 4.398], [0.0, 0.0, 4.398], [-10.006, -8.096, 5.731], [-2.027, -4.08, 5.678], [-6.047, -8.108, 5.736], [-6.008, -3.932, 5.617], [-10.01, -11.909, 5.743], [-6.015, -12.017, 5.73], [-6.209, -5.958, 7.054], [-6.008, -1.933, 7.162], [-2.198, -2.061, 7.173], [-2.13, -6.089, 7.253], [-6.147, -10.088, 7.451], [-9.576, -9.99, 7.477], [-8.086, -2.295, 8.536], [-4.263, -5.92, 8.624], [-3.871, -9.638, 8.825], [-8.094, -5.879, 8.73], [-4.087, -2.053, 8.98], [-7.79, -10.948, 9.574], [-11.204, -11.38, 10.153], [-4.34, -7.698, 10.202], [-4.485, -4.141, 10.205], [-0.87, -0.965, 10.323], [-6.339, -1.793, 10.371], [-8.098, -3.969, 10.231], [-6.692, -6.387, 10.514], [-9.95, -9.363, 10.738], [-7.532, -8.864, 10.828], [-2.27, -6.907, 10.939], [-5.389, -10.236, 10.883], [-3.279, -1.312, 11.297], [-9.27, -12.113, 11.621], [-2.815, -5.03, 12.409], [-8.594, -7.212, 12.578], [-6.201, -4.275, 12.419], [-6.078, -7.946, 12.658], [-7.708, -10.618, 12.595], [-8.709, -2.407, 12.617], [-11.19, -11.07, 12.719], [-3.481, -8.054, 12.815], [-5.543, -11.99, 12.749], [-3.537, -2.857, 13.166], [-8.6, -4.794, 13.408], [-9.571, -9.289, 13.51], [-4.722, -6.098, 13.592], [-5.665, -1.509, 13.578], [-5.694, -10.281, 14.645], [-2.882, -0.952, 14.582], [-7.037, -5.955, 14.867], [-2.27, -6.498, 14.866], [-8.068, -0.518, 14.861], [-7.319, -3.179, 15.064], [-4.677, -4.139, 15.015], [-7.795, -8.54, 15.062], [-8.856, -11.209, 15.11], [-2.011, -3.616, 15.111], [-11.102, -9.655, 15.318], [-4.987, -7.655, 15.478], [-9.106, -7.16, 17.37], [-6.329, -6.318, 17.501], [-3.558, -5.416, 17.257], [-8.675, -4.638, 17.32], [-9.352, -10.065, 17.441], [-6.451, -9.132, 17.364], [-3.638, -8.144, 17.728], [-6.095, -0.946, 16.859], [-6.949, -11.828, 17.226], [-4.269, -11.003, 17.317], [-5.968, -3.674, 17.62], [-3.699, -2.368, 16.971], [-8.845, -1.864, 17.192], [-2.391, -6.575, 19.75], [-7.633, -5.857, 19.763], [-4.83, -5.017, 19.83], [-2.554, -3.758, 19.234], [-10.871, -9.7, 19.705], [-8.203, -8.597, 19.602], [-5.403, -7.712, 19.787], [-7.294, -0.409, 19.523], [-8.49, -11.468, 19.721], [-5.767, -10.538, 19.632], [-7.795, -3.04, 19.547], [-4.854, -2.092, 19.515], [-2.096, -1.23, 19.649], [-8.876, -7.222, 22.043], [-6.089, -6.294, 22.118], [-3.351, -5.533, 22.278], [-9.08, -4.356, 21.62], [-9.304, -10.032, 21.97], [-6.564, -9.118, 22.037], [-3.601, -8.212, 21.938], [-5.791, -0.84, 21.878], [-7.017, -12.056, 22.143], [-4.184, -10.949, 21.917], [-6.362, -3.548, 21.943], [-3.497, -2.719, 21.84], [-8.586, -1.691, 21.942]]}}], "notes_on_the_results": {"notes": ["in cells 1, 2, 3 and 4 the two interfaces together are rich in the semiconductor's anions, as the search could choose among a face's endings and add atoms; a real contact with fewer to draw on could have another barrier", "in all of its cells the two crystals have mixed, so the interface isn't abrupt: the barrier there is that of the mixed layer found, and not of the contact's own crystal and face, and the interface energy includes the heat of that reaction, as far as this thin cell and short search let it go", "the search could add or remove atoms at the chemical potentials given, as if from a reservoir, and the interface energy includes what that gained; had the two crystals been their only source, with pure elements left over or the alloy's proportions shifted, the same cells would give −1.25 J/m², or less if those elements reacted in turn", "along (001) this ordered alloy is a stack of pure planes, and the search tried only three of each face's four endings, so which parent compound's layer meets the contact, and a surplus of up to a plane, may come from that limit or from only a slight preference"]}, "run_times": ["structure search with the learned potential PET-MAD, 8 runs (92 to 210 atoms): 597 to 1,888 s each on 16 vCPUs (AMD EPYC).", "r²SCAN relaxation in our DFT code, 4 runs (92 to 210 atoms): 111 to 686 s each on 16 vCPUs (AMD EPYC, Intel Xeon).", "r²SCAN single point in our DFT code (92 atoms): 446 s on 16 vCPUs (AMD EPYC).", "r²SCAN single point in our DFT code, 2 runs (194 to 210 atoms): 161 to 276 s each on 60 vCPUs (AMD EPYC, Intel Xeon).", "r²SCAN single point in our DFT code (145 atoms): 126 s on 16 vCPUs (AMD EPYC)."]}